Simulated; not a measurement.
{"formula": "Sc4AuC2As", "space_group": "P-6m2", "property": "Bader charges", "method": {"name": "r²SCAN, with Bader's analysis of the density", "program": "our DFT code", "known_error": "In our tests on over 100 crystals, our DFT code's and VASP's mean charges of an element differed by 0.01 e in the median, and by about 0.3 e at most, in perchlorates, where our DFT code's match a calculation with all the electrons."}, "notes": ["A Bader charge is not an oxidation state: in a salt it's usually smaller, and in an alloy it also counts how the atoms share the space.", "Our own script averages the atoms' charges, and gives any maximum of the density on a bond between two like atoms of a non-metal or metalloid to those atoms.", "Electrons between the atoms, as in an electride, count as an atom's unless the density has a maximum there.", "The values leave out spin–orbit coupling."], "caution": "The crystal's structure or ground state is in some doubt; see the notes after the results.", "structure": {"cell": {"a": 3.432, "c": 12.994}, "sites": [["Sc", "2g", 0, 0, 0.352], ["Sc", "2h", "1/3", "2/3", 0.1653], ["Au", "1a", 0, 0, 0], ["C", "2i", "2/3", "1/3", 0.252], ["As", "1d", "1/3", "2/3", 0.5]], "relaxed_in": "r²SCAN", "starting_structure": "a calculated one from the Open Quantum Materials Database"}, "values": {"mean_charges_e": {"Sc": 1.7, "Au": -1.05, "C": -2.18, "As": -1.38}, "mean_basin_volumes_Å3": {"Sc": 10.2, "Au": 28.3, "C": 18.3, "As": 26.7}}, "ground_state": {"method": "r²SCAN", "program": "our DFT code", "energy_above_hull_meV_per_atom": 83, "magnetic_order": "ferromagnetic", "kind_of_order_is_decided_in_this_method": false}, "notes_on_the_results": {"notes": ["The remaining notes are on the crystal's structure and ground state.", "DFT often gives a metal weak moments that the real one lacks, so this one's may not be real."]}, "run_times": {"this_property": ["Our DFT code, r²SCAN single point with Bader charges (8 atoms, 784 k-points, spin-polarised): 79 s on 4 vCPUs (AMD EPYC)."]}}